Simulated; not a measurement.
{"formula": "ScAg2Au", "space_group": "I-4m2", "property": "optical response and colour of a metal", "method": {"name": "r²SCAN", "program": "dft", "known_error": "In our tests on 21 metals, its reflectance near 633 nm missed the measured one by 4 percentage points in the median, but by 19 to 28 in copper, TiN and AuAl₂, and in an earlier test by 38 in VN."}, "notes": ["The spectrum is that of independent particles, without local fields or spin–orbit coupling. The free electrons' damping isn't calculated, but taken as 0.1 eV. The transitions between bands are smeared by 0.1 eV, and their lifetimes, which would smooth peaks and dips, are left out.", "A reflectance is a flat surface's at normal incidence, and the colour is that of its mirror reflection in daylight. They and ε are means over polarisations. The film is free-standing and has that mean ε, and the sunlight is AM1.5G. The sphere is far smaller than the wavelength, and a value for a range is a mean over photon energy. The dip is the lowest clear local minimum from 390 to 750 nm, and its place is only rough.", "r²SCAN puts the filled d bands of Ag and Au too high, so any transitions from them begin too low, in a true metal by some tenths of an eV.", "The lowest plasmon is taken as the first energy at which ε₁ rises through zero with an ε₂ under 2, or under 5 if that zero is sharp. The strongest peak of energy loss can lie far higher. Over 8 eV ε₁ often grazes zero, so the plasmon can be many eV wide, and another zero could have counted. Its energy hasn't been tested against measurement."], "structure": {"cell": {"a": 4.254, "c": 7.963}, "sites": [["Sc", "2a", 0, 0, 0], ["Ag", "2b", 0, 0, 0.5], ["Ag", "2c", 0, 0.5, 0.25], ["Au", "2d", 0, 0.5, 0.75]], "relaxed_in": "r²SCAN", "starting_structure": "a calculated one from the Alexandria database"}, "values": {"unscreened_plasma_energy_of_free_electrons_eV": 4.89, "least_unscreened_plasma_energy_over_polarisations_eV": 3.99, "polarisation_of_plasmon_and_onset": "across c", "lowest_plasmon_eV": 9.59, "interband_onset_eV": null, "reflectance_percent": {"450 nm": 41, "550 nm": 45, "633 nm": 52, "650 nm": 53}, "permittivity_at_633_nm": {"ε1": -2.6, "ε2": 11}, "dip_in_reflectance": {"wavelength_nm": 420, "reflectance_percent": 36}, "interband_ε2": {"0.5 eV": 59, "0.75 eV": 55, "1 eV": 38, "1.25 eV": 15, "1.5 eV": 11, "2 eV": 10, "3 eV": 9.5, "5 eV": 7.8}, "plasmonic_quality_−ε1/ε2_at_633_nm": 0.23, "colour_CIELAB": {"L*": 74, "a*": 2, "b*": 6, "C*": 7}, "sunlight_absorbed_by_an_opaque_piece_percent": 40, "daylight_through_a_10_nm_film_percent": 40, "width_of_hyperbolic_range_eV": 0.0, "absorption_of_a_small_sphere_in_water_um2_per_um3": {"400 to 700 nm": 22, "700 to 1350 nm": 6.4}, "mean_interband_ε2_from_800_to_2500_nm": 34}, "ground_state": {"method": "r²SCAN", "program": "dft", "energy_above_hull_meV_per_atom": 73, "magnetic_order": "none"}, "notes_on_the_results": {"notes": ["The free electrons' plasma energy is 4.89 eV (5.3 across c and 4.0 along c). The plasmon is given for light polarised across c, where the crystal conducts best. That polarisation's ε₁ first rises through zero at 2.86 eV, but with an ε₂ of 7.9 that is too damped to count as a plasmon. The lowest zero that is sharp, or has little loss, is the plasmon at 9.59 eV.", "Up to 8 eV, the mean ε₂ of the transitions between bands has a local peak of 15 at 3.4 eV. For light polarised across c, the ε₂ of the transitions between bands is already over 1 at 0.3 eV, the lowest energy that is looked at, so no onset is given. A clear window, in which it stays under 1 just above the plasmon, is looked for only where the plasmon lies under 5 eV.", "At 633 nm, by axis, ε is −5.7 + 10i across c and 3.6 + 13i along c. Depending on the polarisation, it reflects 57% across c and 42% along c, a contrast of 15 points.", "Between 0.5 and 5 eV, a small sphere of it in water absorbs with its most prominent peak at 2.84 eV, where its cross-section for each volume is 27 μm² per μm³ and ε is −0.24 + 8.2i for the polarisation that absorbs most. By 5 eV that cross-section has risen further, to 67. The sphere's plasmon needs ε₁ near −3.5 and a small ε₂.", "From 1.46 eV to 2.86 eV, ε₁ is negative for one polarisation and positive for another, and that is the widest of several such stretches. But to count as hyperbolic it has to be larger in size than ε₂ in both, and no such range is 0.05 eV wide. Within that stretch it comes nearest at 2.10 eV, where ε is −4.0 + 9.6i across c and 4.6 + 11i along c."]}, "run_times": {"this_property": ["r²SCAN single point with independent-particle optics (4 atoms, 800 k-points, 400-point k-mesh for the optics, 63 bands, k·p interpolation between the k-points): 49 s on 4 vCPUs (Intel Xeon)."]}}